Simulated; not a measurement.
{"formula": "Tb4GaSbS9", "space_group": "Aea2", "property": "the gap in a hybrid that is tuned to an exact condition in this crystal", "method": {"name": "an optimally tuned hybrid, starting from the crystal as relaxed in r²SCAN", "program": "Our DFT code; Quantum ESPRESSO 7.5 and the patched development version 8.0dev_s227 for the tuning; Wannier90 4.0.3", "run_in": "an optimally tuned hybrid", "in_general": "It is a PBE-based variant of Wing et al.'s hybrid (arXiv:2012.03278). Exact exchange has a share 1/ε∞ at long range. At short range it is tuned until removing an electron from a valence Wannier function costs its level's depth. Elements beyond Ni bring spin–orbit coupling. On 16 simple solids' measured cells, ours missed measured gaps by 0.13 eV on average, 0.4 at worst, allowing for omitted zero-point motion. Quantum ESPRESSO gives the energies, Wannier90 the function, pydefect the images' term and our DFT code the bands. Our own scripts find the share and the function's level and spread, and take spin–orbit coupling and off-mesh edges from a simpler hybrid.", "caveats": ["With r²SCAN's permittivity in place of a hybrid's, this version's gaps lay 0.1 eV under the published method's on average in 16 solids, and 0.3 eV under at most.", "Our PAW files hold the 4f electrons of Tb in the core, as those of a trivalent ion, so its 4f moments and levels are left out unless a method treats that shell by name."]}, "notes": ["The crystal as relaxed in r²SCAN was calculated, with no atom moved, in a hybrid based on PBE whose share of exact exchange changes smoothly with the distance between electrons, from one value to another, and is half-way at 1.3 Å. That distance, set by a range parameter of 0.2 per bohr, is held fixed. Quantum ESPRESSO and Wannier90 tuned the share, and our DFT code gave the bands.", "The 4f electrons of Tb are held in the core, so this is the gap between the other bands, and any 4f level inside it is missed. The hybrid's stated error wasn't measured on such crystals.", "Our DFT code can't include spin–orbit coupling with that core, and with Sb present the coupling may narrow the gap, by anything from next to nothing to some tenths of an eV or more."], "structure": {"cell": {"a": 13.535, "b": 13.895, "c": 14.151}, "sites": [["Tb", "8b", 0.0997, 0.1719, 0], ["Tb", "8b", 0.104, 0.1096, 0.4526], ["Tb", "8b", 0.1857, 0.1661, 0.7187], ["Tb", "8b", 0.1878, 0.3904, 0.4916], ["Ga", "8b", 0.0906, 0.3949, 0.2272], ["Sb", "8b", 0.114, 0.4207, 0.7635], ["S", "4a", 0, 0, 0.0078], ["S", "4a", 0, 0, 0.6349], ["S", "8b", 0.0125, 0.1927, 0.8199], ["S", "8b", 0.0694, 0.2538, 0.5751], ["S", "8b", 0.0816, 0.0941, 0.2561], ["S", "8b", 0.0997, 0.4093, 0.9361], ["S", "8b", 0.1886, 0.3011, 0.1324], ["S", "8b", 0.1972, 0.4867, 0.3154], ["S", "8b", 0.2444, 0.2324, 0.3868], ["S", "8b", 0.2466, 0.0579, 0.0711]], "relaxed_in": "r²SCAN", "starting_structure": "a measured one from the Crystallography Open Database"}, "values": {"band_gap_by_the_optimally_tuned_hybrid_in_eV": 3.48, "excess_of_the_least_direct_gap_over_the_band_gap_by_the_optimally_tuned_hybrid_in_eV": 0.03, "tuned_share_of_exact_exchange_at_short_range_in_%": 30.3, "spread_of_the_Wannier_function_that_it's_tuned_on_in_Å²": 2.46}, "notes_on_the_results": {"notes": ["At long range the share is 13.9%, the inverse of the electronic permittivity, which by perturbation theory in r²SCAN is 7.19, the mean of the principal values 6.80, 7.16 and 7.63.", "The share at short range was tuned on a Wannier function of the topmost isolated valence bands (26 per formula unit). Of the functions nearest to S, which make up 97% of the levels near the valence top, it had the highest mean level in a first trial. Its centre is at S, and its spread is 2.46 Å².", "In exact theory, taking an electron out of the highest filled level costs just that level's depth. A solid's bands are too spread out to show whether a hybrid obeys this, so it is asked of the function. In a cell of 60 atoms, with 0.25 eV added for the hole's periodic images, taking the electron out cost 0.08 eV more than the depth at a share of 26%, and 0.01 eV more than the depth at a share of 30%. A straight line through those gives the tuned share, 30.3%. An error of a tenth in the images' term would move that by 1.3 points.", "Band gap in the tuned hybrid, without spin–orbit coupling: 3.48 eV, indirect, from a point near k = (0.35, 0.03, 0) to Γ. At their nearest, the two edges' k-points lie 0.16 Å⁻¹ apart. The least direct gap is 3.51 eV, at a point near k = (0.28, 0, 0.01). Here k is in the reciprocal axes of the conventional cell."]}, "run_times": {"this_calculation": ["Our DFT code, r²SCAN DFPT permittivity and Born charges with their ground state (60 atoms, 16 k-points, 72-point k-mesh for the field's response in a reduced basis): 17 min on 32 vCPUs (AMD EPYC).", "pydefect, image-charge correction: 2 s on 4 vCPUs (Intel Xeon).", "Our DFT code, PBE-based global hybrid single point with band energies (60 atoms, 4 k-points, bands at 6 k-points): 16 min on 32 vCPUs (AMD EPYC).", "Our DFT code, range-separated hybrid single point (60 atoms, 4 k-points): 6.8 min on 32 vCPUs (AMD EPYC)."]}}